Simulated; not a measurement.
{"formula": "Sr2NiWO6", "space_group": "C2/m", "property": "lattice thermal conductivity", "of": {"temperature_K": 300}, "method": {"name": "harmonic phonons by finite displacements in r²SCAN+U", "program": "Our DFT code for the forces and phonopy 4.13 for the interpolation, with our own scripts for the force constants and sums", "known_error": "In our tests of r²SCAN, 11 of 136 crystals with a measured structure had an imaginary mode, and in 7 crystals whose lowest mode was at 20i to 73i cm⁻¹, VASP's lay within 9 cm⁻¹ of it."}, "notes": ["Wavevectors q are in the reciprocal axes of the conventional cell.", "The values leave out spin–orbit coupling.", "The remaining notes are on the crystal's structure and ground state.", "In our tests on oxides of divalent Mn or Ni, the gap in r²SCAN with a U was mostly too narrow, by up to 1.8 eV.", "r²SCAN+U can choose the wrong magnetic order, or give one to a crystal that really has none."], "caution": "Some of these results are doubtful; see the notes after them.", "values": {"conductivity_W_per_m_K": null}, "structure": {"cell": {"a": 9.658, "b": 5.571, "c": 5.615, "beta": 125.49}, "sites": [["Sr", "4i", 0.2506, 0, 0.7481], ["Ni", "2a", 0, 0, 0], ["W", "2d", 0, 0.5, 0.5], ["O", "4i", 0.2592, 0, 0.2081], ["O", "8j", 0.0267, 0.258, 0.2868]], "relaxed_in": "r²SCAN+U (U = 2.4 eV on Ni and 3 eV on W)", "starting_structure": "a calculated one from the Alexandria database"}, "ground_state": {"method": "r²SCAN+U", "program": "our DFT code", "energy_above_hull_meV_per_atom": 0, "magnetic_order": "antiferromagnetic"}, "notes_on_the_results": {"notes": ["No conductivity was calculated, since the Boltzmann equation needs every phonon to be real.", "There are imaginary modes at 1 of the 6 wavevectors that were calculated. The lowest calculated mode is 34i cm⁻¹ at the zone-boundary point q = (1, 0, 0). It has 62% of its kinetic energy on O and 38% on Sr. O moves furthest. So the crystal would distort at 0 K, unless zero-point motion prevents it. Heat can make such a structure stable, which harmonic phonons can't show."]}, "run_times": {"this_property": ["Our DFT code, r²SCAN+U single point (20 atoms, 32 k-points, spin-polarised): 71 s on 4 vCPUs (Intel Xeon).", "Our DFT code, r²SCAN+U single point, 84 runs (spin-polarised): from 12 s (20 atoms, 32 k-points) to 68 s (40 atoms, 16 k-points) on 16 vCPUs (Intel Xeon), summing to 45 min.", "Our DFT code, PBEsol+U single point (20 atoms, 32 k-points, spin-polarised): 26 s on 4 vCPUs (Intel Xeon).", "Our DFT code, PBEsol+U single point (20 atoms, 192 k-points, spin-polarised): 21 s on 16 vCPUs (Intel Xeon).", "Our DFT code, PBEsol+U relaxation (20 atoms, 32 k-points, spin-polarised, 6 steps): 14 s on 16 vCPUs (Intel Xeon).", "Our DFT code, PBEsol+U single point with band energies, 3 runs (20 atoms, 192 k-points, spin-polarised): from 17 s (bands at 10 k-points) to 34 s (bands at 92 k-points) on 16 vCPUs (Intel Xeon), summing to 79 s.", "Our DFT code, PBEsol+U DFPT permittivity and Born charges with their ground state (20 atoms, 32 k-points, further k-points of its own for the field's response, spin-polarised): 64 s on 16 vCPUs (Intel Xeon).", "phonopy, phonon spectrum and thermal properties from given force constants (10 atoms): 5 s on 4 vCPUs (AMD EPYC).", "phonopy, phonon density of states from given force constants (10 atoms): 3 s on 4 vCPUs (AMD EPYC).", "Together these used 13 vCPU-hours."]}}